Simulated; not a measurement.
{"formula": "Al19CrO30", "space_group": "P1", "property": "electric field gradients and quadrupole couplings", "method": {"name": "r²SCAN+U (U = 1 eV on Cr)", "program": "dft", "known_error": "In our tests on 74 crystals, none a known magnet or with a U, 83 quadrupole couplings lay typically 10% from the measured ones, but small ones can be far off, and in four salts with nearly degenerate d orbitals Fe's Mössbauer splittings were mostly 1.6 to 3 times too large."}, "notes": ["The gradients are for atoms at rest. Vzz is the tensor's principal value of largest size. A coupling is the size of eQVzz/h, for the isotope's tabulated quadrupole moment Q (Stone, IAEA, INDC(NDS)-0833, 2021). A site's number counts its element's sites in the structure's order.", "The gradients are those of the magnetic state, whose order, uneven filling of the orbitals or slight distortion can give a site a gradient or an asymmetry that the structure's symmetry forbids. Where it makes a site's atoms differ, the largest is given. An NQR line leaves out the hyperfine field of that order, which would split it.", "The remaining notes are on the crystal's structure and ground state.", "In our tests on oxides, the gap in r²SCAN with a U missed measured ones by 0.5 eV on average, and was about as often too wide as too narrow.", "r²SCAN+U can choose the wrong magnetic order, or give one to a crystal that really has none."], "caution": "The crystal's structure or ground state is in some doubt; see the notes after the results.", "values": {"sites": {"Al1": {"Vzz_1e21_V_per_m2": 0.62, "asymmetry": 0.29, "Vzz_axis": "at 73° to its shortest bond (to O)", "isotope": "27Al", "quadrupole_coupling_size_MHz": 2.18, "highest_NQR_line_MHz": 0.645}, "Al2": {"Vzz_1e21_V_per_m2": 0.97, "asymmetry": 0.37, "Vzz_axis": "at 78° to its shortest bond (to O)", "isotope": "27Al", "quadrupole_coupling_size_MHz": 3.44, "highest_NQR_line_MHz": 1.01}, "Al3": {"Vzz_1e21_V_per_m2": 0.53, "asymmetry": 0.11, "Vzz_axis": "at 58° to its shortest bond (to O)", "isotope": "27Al", "quadrupole_coupling_size_MHz": 1.89, "highest_NQR_line_MHz": 0.567}, "Al4": {"Vzz_1e21_V_per_m2": 0.54, "asymmetry": 0.17, "Vzz_axis": "at 66° to its shortest bond (to O)", "isotope": "27Al", "quadrupole_coupling_size_MHz": 1.9, "highest_NQR_line_MHz": 0.566}, "Al5": {"Vzz_1e21_V_per_m2": 0.53, "asymmetry": 0.06, "Vzz_axis": "at 60° to its shortest bond (to O)", "isotope": "27Al", "quadrupole_coupling_size_MHz": 1.88, "highest_NQR_line_MHz": 0.564}, "Al6": {"Vzz_1e21_V_per_m2": 0.54, "asymmetry": 0.12, "Vzz_axis": "at 60° to its shortest bond (to O)", "isotope": "27Al", "quadrupole_coupling_size_MHz": 1.9, "highest_NQR_line_MHz": 0.569}, "Al7": {"Vzz_1e21_V_per_m2": 0.49, "asymmetry": 0.5, "Vzz_axis": "at 59° to its shortest bond (to O)", "isotope": "27Al", "quadrupole_coupling_size_MHz": 1.72, "highest_NQR_line_MHz": 0.495}, "Al8": {"Vzz_1e21_V_per_m2": 0.53, "asymmetry": 0.2, "Vzz_axis": "at 60° to its shortest bond (to O)", "isotope": "27Al", "quadrupole_coupling_size_MHz": 1.88, "highest_NQR_line_MHz": 0.56}, "Al9": {"Vzz_1e21_V_per_m2": 0.6, "asymmetry": 0.6, "Vzz_axis": "at 76° to its shortest bond (to O)", "isotope": "27Al", "quadrupole_coupling_size_MHz": 2.11, "highest_NQR_line_MHz": 0.596}, "Al10": {"Vzz_1e21_V_per_m2": 0.53, "asymmetry": 0.13, "Vzz_axis": "at 58° to its shortest bond (to O)", "isotope": "27Al", "quadrupole_coupling_size_MHz": 1.89, "highest_NQR_line_MHz": 0.564}, "Al11": {"Vzz_1e21_V_per_m2": 0.54, "asymmetry": 0.14, "Vzz_axis": "at 59° to its shortest bond (to O)", "isotope": "27Al", "quadrupole_coupling_size_MHz": 1.9, "highest_NQR_line_MHz": 0.568}, "Al12": {"Vzz_1e21_V_per_m2": 0.63, "asymmetry": 0.76, "Vzz_axis": "at 69° to its shortest bond (to O)", "isotope": "27Al", "quadrupole_coupling_size_MHz": 2.25, "highest_NQR_line_MHz": 0.618}, "Al13": {"Vzz_1e21_V_per_m2": 0.55, "asymmetry": 0.12, "Vzz_axis": "at 62° to its shortest bond (to O)", "isotope": "27Al", "quadrupole_coupling_size_MHz": 1.95, "highest_NQR_line_MHz": 0.584}, "Al14": {"Vzz_1e21_V_per_m2": 0.57, "asymmetry": 0.22, "Vzz_axis": "at 59° to its shortest bond (to O)", "isotope": "27Al", "quadrupole_coupling_size_MHz": 2.01, "highest_NQR_line_MHz": 0.598}, "Al15": {"Vzz_1e21_V_per_m2": 0.5, "asymmetry": 0.64, "Vzz_axis": "at 71° to its shortest bond (to O)", "isotope": "27Al", "quadrupole_coupling_size_MHz": 1.78, "highest_NQR_line_MHz": 0.499}, "Al16": {"Vzz_1e21_V_per_m2": 0.53, "asymmetry": 0.11, "Vzz_axis": "at 59° to its shortest bond (to O)", "isotope": "27Al", "quadrupole_coupling_size_MHz": 1.88, "highest_NQR_line_MHz": 0.563}, "Al17": {"Vzz_1e21_V_per_m2": 0.54, "asymmetry": 0.15, "Vzz_axis": "at 60° to its shortest bond (to O)", "isotope": "27Al", "quadrupole_coupling_size_MHz": 1.92, "highest_NQR_line_MHz": 0.572}, "Al18": {"Vzz_1e21_V_per_m2": 0.56, "asymmetry": 0.12, "Vzz_axis": "at 61° to its shortest bond (to O)", "isotope": "27Al", "quadrupole_coupling_size_MHz": 1.97, "highest_NQR_line_MHz": 0.589}, "Al19": {"Vzz_1e21_V_per_m2": 0.53, "asymmetry": 0.15, "Vzz_axis": "at 60° to its shortest bond (to O)", "isotope": "27Al", "quadrupole_coupling_size_MHz": 1.88, "highest_NQR_line_MHz": 0.562}, "Cr": {"Vzz_1e21_V_per_m2": 0.43, "asymmetry": 0.36, "isotope": "53Cr", "quadrupole_coupling_size_MHz": 1.55, "highest_NQR_line_MHz": 0.791}, "O1": {"Vzz_1e21_V_per_m2": -3.88, "asymmetry": 0.48, "isotope": "17O", "quadrupole_coupling_size_MHz": 2.4, "highest_NQR_line_MHz": 0.693}, "O2": {"Vzz_1e21_V_per_m2": -3.86, "asymmetry": 0.55, "isotope": "17O", "quadrupole_coupling_size_MHz": 2.39, "highest_NQR_line_MHz": 0.68}, "O3": {"Vzz_1e21_V_per_m2": -3.89, "asymmetry": 0.54, "isotope": "17O", "quadrupole_coupling_size_MHz": 2.41, "highest_NQR_line_MHz": 0.687}, "O4": {"Vzz_1e21_V_per_m2": -3.88, "asymmetry": 0.57, "isotope": "17O", "quadrupole_coupling_size_MHz": 2.4, "highest_NQR_line_MHz": 0.683}, "O5": {"Vzz_1e21_V_per_m2": -3.88, "asymmetry": 0.54, "isotope": "17O", "quadrupole_coupling_size_MHz": 2.4, "highest_NQR_line_MHz": 0.686}, "O6": {"Vzz_1e21_V_per_m2": -3.97, "asymmetry": 0.7, "isotope": "17O", "quadrupole_coupling_size_MHz": 2.46, "highest_NQR_line_MHz": 0.684}, "O7": {"Vzz_1e21_V_per_m2": -3.85, "asymmetry": 0.44, "isotope": "17O", "quadrupole_coupling_size_MHz": 2.38, "highest_NQR_line_MHz": 0.69}, "O8": {"Vzz_1e21_V_per_m2": -3.93, "asymmetry": 0.54, "isotope": "17O", "quadrupole_coupling_size_MHz": 2.43, "highest_NQR_line_MHz": 0.694}, "O9": {"Vzz_1e21_V_per_m2": -3.96, "asymmetry": 0.37, "isotope": "17O", "quadrupole_coupling_size_MHz": 2.45, "highest_NQR_line_MHz": 0.717}, "O10": {"Vzz_1e21_V_per_m2": -3.88, "asymmetry": 0.6, "isotope": "17O", "quadrupole_coupling_size_MHz": 2.4, "highest_NQR_line_MHz": 0.679}, "O11": {"Vzz_1e21_V_per_m2": -3.93, "asymmetry": 0.34, "isotope": "17O", "quadrupole_coupling_size_MHz": 2.43, "highest_NQR_line_MHz": 0.713}, "O12": {"Vzz_1e21_V_per_m2": -3.9, "asymmetry": 0.47, "isotope": "17O", "quadrupole_coupling_size_MHz": 2.41, "highest_NQR_line_MHz": 0.696}, "O13": {"Vzz_1e21_V_per_m2": -3.94, "asymmetry": 0.47, "isotope": "17O", "quadrupole_coupling_size_MHz": 2.44, "highest_NQR_line_MHz": 0.703}, "O14": {"Vzz_1e21_V_per_m2": -3.88, "asymmetry": 0.55, "isotope": "17O", "quadrupole_coupling_size_MHz": 2.4, "highest_NQR_line_MHz": 0.685}, "O15": {"Vzz_1e21_V_per_m2": -3.89, "asymmetry": 0.54, "isotope": "17O", "quadrupole_coupling_size_MHz": 2.41, "highest_NQR_line_MHz": 0.686}, "O16": {"Vzz_1e21_V_per_m2": -3.88, "asymmetry": 0.54, "isotope": "17O", "quadrupole_coupling_size_MHz": 2.4, "highest_NQR_line_MHz": 0.686}, "O17": {"Vzz_1e21_V_per_m2": -3.88, "asymmetry": 0.54, "isotope": "17O", "quadrupole_coupling_size_MHz": 2.4, "highest_NQR_line_MHz": 0.685}, "O18": {"Vzz_1e21_V_per_m2": -3.87, "asymmetry": 0.48, "isotope": "17O", "quadrupole_coupling_size_MHz": 2.4, "highest_NQR_line_MHz": 0.69}, "O19": {"Vzz_1e21_V_per_m2": -3.89, "asymmetry": 0.48, "isotope": "17O", "quadrupole_coupling_size_MHz": 2.41, "highest_NQR_line_MHz": 0.694}, "O20": {"Vzz_1e21_V_per_m2": -3.82, "asymmetry": 0.53, "isotope": "17O", "quadrupole_coupling_size_MHz": 2.37, "highest_NQR_line_MHz": 0.676}, "O21": {"Vzz_1e21_V_per_m2": -3.88, "asymmetry": 0.53, "isotope": "17O", "quadrupole_coupling_size_MHz": 2.4, "highest_NQR_line_MHz": 0.686}, "O22": {"Vzz_1e21_V_per_m2": -3.98, "asymmetry": 0.45, "isotope": "17O", "quadrupole_coupling_size_MHz": 2.46, "highest_NQR_line_MHz": 0.713}, "O23": {"Vzz_1e21_V_per_m2": -3.92, "asymmetry": 0.45, "isotope": "17O", "quadrupole_coupling_size_MHz": 2.43, "highest_NQR_line_MHz": 0.702}, "O24": {"Vzz_1e21_V_per_m2": -3.76, "asymmetry": 0.57, "isotope": "17O", "quadrupole_coupling_size_MHz": 2.33, "highest_NQR_line_MHz": 0.662}, "O25": {"Vzz_1e21_V_per_m2": -3.96, "asymmetry": 0.51, "isotope": "17O", "quadrupole_coupling_size_MHz": 2.45, "highest_NQR_line_MHz": 0.702}, "O26": {"Vzz_1e21_V_per_m2": -3.88, "asymmetry": 0.54, "isotope": "17O", "quadrupole_coupling_size_MHz": 2.4, "highest_NQR_line_MHz": 0.686}, "O27": {"Vzz_1e21_V_per_m2": -3.95, "asymmetry": 0.5, "isotope": "17O", "quadrupole_coupling_size_MHz": 2.44, "highest_NQR_line_MHz": 0.702}, "O28": {"Vzz_1e21_V_per_m2": -3.89, "asymmetry": 0.54, "isotope": "17O", "quadrupole_coupling_size_MHz": 2.41, "highest_NQR_line_MHz": 0.686}, "O29": {"Vzz_1e21_V_per_m2": -3.91, "asymmetry": 0.53, "isotope": "17O", "quadrupole_coupling_size_MHz": 2.42, "highest_NQR_line_MHz": 0.693}, "O30": {"Vzz_1e21_V_per_m2": -3.89, "asymmetry": 0.48, "isotope": "17O", "quadrupole_coupling_size_MHz": 2.41, "highest_NQR_line_MHz": 0.694}}}, "structure": {"cell": {"a": 4.771, "b": 5.141, "c": 19.774, "alpha": 85.64, "beta": 89.98, "gamma": 62.36}, "sites": [["Al", "1a", 0, 0, 0], ["Al", "1a", 0.0115, 0.9723, 0.857], ["Al", "1a", 0.0989, 0.7982, 0.2991], ["Al", "1a", 0.1137, 0.7684, 0.1588], ["Al", "1a", 0.1986, 0.598, 0.5979], ["Al", "1a", 0.2134, 0.5687, 0.4576], ["Al", "1a", 0.3126, 0.3681, 0.7563], ["Al", "1a", 0.3985, 0.1983, 0.1996], ["Al", "1a", 0.4147, 0.1693, 0.0596], ["Al", "1a", 0.4987, 0.9982, 0.4982], ["Al", "1a", 0.5133, 0.9687, 0.358], ["Al", "1a", 0.598, 0.8002, 0.7969], ["Al", "1a", 0.6133, 0.7686, 0.6566], ["Al", "1a", 0.6987, 0.5982, 0.0997], ["Al", "1a", 0.716, 0.5701, 0.9592], ["Al", "1a", 0.7986, 0.3982, 0.3987], ["Al", "1a", 0.8136, 0.3687, 0.2584], ["Al", "1a", 0.8985, 0.1979, 0.6976], ["Al", "1a", 0.9132, 0.1686, 0.5572], ["Cr", "1a", 0.2967, 0.4056, 0.8981], ["O", "1a", 0.0496, 0.2835, 0.478], ["O", "1a", 0.0724, 0.5447, 0.2403], ["O", "1a", 0.0786, 0.1446, 0.3398], ["O", "1a", 0.1331, 0.4225, 0.1184], ["O", "1a", 0.14, 0.022, 0.2178], ["O", "1a", 0.1581, 0.285, 0.9822], ["O", "1a", 0.2508, 0.8826, 0.0796], ["O", "1a", 0.2702, 0.1395, 0.8358], ["O", "1a", 0.2829, 0.7521, 0.9401], ["O", "1a", 0.3335, 0.0226, 0.715], ["O", "1a", 0.3384, 0.6253, 0.8142], ["O", "1a", 0.3621, 0.8833, 0.5774], ["O", "1a", 0.45, 0.483, 0.6772], ["O", "1a", 0.4723, 0.7446, 0.4394], ["O", "1a", 0.4785, 0.3444, 0.539], ["O", "1a", 0.5336, 0.6222, 0.3173], ["O", "1a", 0.5397, 0.2222, 0.4169], ["O", "1a", 0.5626, 0.4833, 0.1791], ["O", "1a", 0.6498, 0.0835, 0.2788], ["O", "1a", 0.6699, 0.3468, 0.0406], ["O", "1a", 0.6788, 0.945, 0.1405], ["O", "1a", 0.7408, 0.8243, 0.0179], ["O", "1a", 0.7509, 0.2208, 0.9178], ["O", "1a", 0.7611, 0.0844, 0.7772], ["O", "1a", 0.84, 0.6934, 0.8781], ["O", "1a", 0.8725, 0.9444, 0.6387], ["O", "1a", 0.878, 0.5453, 0.7384], ["O", "1a", 0.9334, 0.8222, 0.5165], ["O", "1a", 0.9393, 0.4225, 0.6161], ["O", "1a", 0.9622, 0.6835, 0.3784]], "relaxed_in": "r²SCAN+U (U = 1 eV on Cr)", "starting_structure": "a calculated one from the Materials Project"}, "ground_state": {"method": "r²SCAN+U", "program": "dft", "energy_above_hull_meV_per_atom": 5, "magnetic_order": "ferromagnetic", "kind_of_order_is_decided_in_this_method": false}, "notes_on_the_results": {"notes": ["By Löwdin's projections, Al1's p orbital along the axis of Vzz holds 0.41 electrons, and the two across it 0.41 each on average; Al12's p orbital along the axis of Vzz holds 0.41 electrons, and the two across it 0.41 each on average; Al2's p orbital along the axis of Vzz holds 0.42 electrons, and the two across it 0.42 each on average. These counts move charge from anions to cations, so they compare only between sites with like neighbours, and to about 0.03 electron. In our tests an imbalance of under 0.2 electron followed the gradient poorly.", "The remaining notes are on the crystal's structure and ground state.", "The magnetic order is undecided, since the lowest states are too close to rank with confidence.", "The gap depends on the order: in r²SCAN+U and on the same k-points, another state, with opposed spins and no net moment, has a gap that is 0.10 eV wider."]}, "run_times": {"this_property": ["r²SCAN+U single point with electric field gradients (50 atoms, 96 k-points, spin-polarised): 2.0 min on 16 vCPUs (AMD EPYC).", "r²SCAN+U single point (50 atoms, 96 k-points, spin-polarised): 2.5 min on 16 vCPUs (AMD EPYC).", "Together these used 71 vCPU-minutes."]}}